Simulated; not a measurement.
{"formula": "Bi12SnO20", "space_group": "I23", "property": "point defect", "of": {"defect": "N on O's site", "site": ["O", "8c", 0.3894, 0.3894, 0.3894]}, "method": {"name": "r²SCAN supercell at one k-point, searched from several starting structures in PBEsol, relaxed in VASP, given its energies by single points in our DFT code, corrected for its size, and set against HSE06's band edges", "program": "VASP 6.6.1 for the supercells' structures, with our DFT code for their energies, our DFT code for the band edges and the permittivity, and pydefect 0.10.1 for the correction", "known_error": "Twenty-four acceptors' levels were 0.26 eV from measured ones on average, and mostly too deep; formation energies were 0.5 eV off for Schottky and Frenkel pairs, nearly all in halides, and a like calculation of neutral oxygen vacancies was 0.8 eV off. All those tests but the oxygen vacancies' had VASP's energies for the supercells, and not our DFT code's. The cells weren't relaxed again in our DFT code, which would usually change the energies only slightly. A capture's relaxation and emission peak are more sensitive to that."}, "notes": ["Charges from +3 to −1 were calculated, in a supercell of 66 atoms whose images lie 10.3 Å apart. There, at one mean-value k-point, away from Γ, VASP relaxed 18 defect structures with PBEsol, and then, with r²SCAN, the best at each charge that the defect held. A relaxation stops, often at its first step in the second functional, once it is predicted to gain under 4 meV more in the first or 8 meV in the second, and that gain is counted. One that runs out of steps may have up to 50 meV left. The size correction (after Kumagai and Oba) uses a static permittivity of 39. Of three sites it is on the one that is lowest at a charge of −1, by 0.00 and 0.04 eV in PBEsol. Its other charges were started only there, and on another site its levels may differ.", "The remaining notes are on the crystal's structure and ground state.", "With spin–orbit coupling a gap in r²SCAN is usually too narrow, so it needn't be nearer the real one than the gap without."], "caution": "The crystal's structure or ground state is in some doubt; see the notes after the results.", "values": {"host_band_gap_eV": 3.52, "stable_charges": null, "transition_levels": [{"charges": "+3/-1", "above_valence_band_eV": null, "below_conduction_band_eV": null}], "formation_energy_with_fermi_level_at_valence_band_top_eV": {"+3": null, "+2": null, "+1": null, "0": 3.62, "-1": 4.76}, "formation_energy_with_fermi_level_in_mid_gap_eV": 3.0, "growth_for_these_energies": {"favours_the_defect": "most", "chemical_potentials_from_elements_at_0_K_eV": {"N": -1.03, "O": -2.14}, "in_equilibrium_with": ["the phases into which the crystal would decompose, in its place", "elemental Bi", "N₂ gas at 1000 K and 1 bar", "solid Bi₂Sn₂O₇ from OQMD"]}, "unpaired_electrons": {"+3": null, "-1": 0}, "capture_of_a_carrier": {"charge_before": 0, "captures": "electron", "zero_phonon_line_eV": 2.37, "relaxation_energy_eV": 0.76, "mean_phonon_energy_meV": 44, "huang_rhys_factor": null, "classical_barrier_to_nonradiative_capture_eV": null, "emission_peak_if_radiative_eV": 1.61, "emission_width_at_300_K_eV": 0.52}}, "structure": {"cell": {"a": 10.26}, "sites": [["Bi", "24f", 0.0153, 0.1767, 0.3198], ["Sn", "2a", 0, 0, 0], ["O", "8c", 0.1888, 0.1888, 0.1888], ["O", "8c", 0.3894, 0.3894, 0.3894], ["O", "24f", 0.0119, 0.3661, 0.7455]], "relaxed_in": "r²SCAN", "starting_structure": "a calculated one from the Materials Cloud three-dimensional crystals database, as copied in the data set Massive Atomic Diversity"}, "ground_state": {"method": "r²SCAN", "program": "our DFT code", "energy_above_hull_meV_per_atom": 16, "magnetic_order": "none"}, "notes_on_the_results": {"notes": ["Aligned by the mean electrostatic potential, HSE06's valence-band top lies 0.50 eV below r²SCAN's, and its conduction-band bottom 0.20 eV above r²SCAN's, whose gap is 2.82 eV with the supercell's settings. These values leave out spin–orbit coupling, which narrows the ground state's gap by 0.28 eV. Unless it is said below, a deep level stays put while those edges move, so its depth changes by that edge's shift.", "The formation energies and levels are from single points in our DFT code with r²SCAN, at the same k-point, on the structures that VASP relaxed: the perfect cell's and the defect's at charges of +3, +2, +1, 0 and −1, and also as the trapped hole distorts it. The elements' energies are our DFT code's too, as the chemical potentials are. The structures, the spins, the orbitals that decide which states count and the relaxation that follows a capture are VASP's. So are r²SCAN's own gap and band edges above.", "At a charge of −1, it has 1 Sn at 2.03 Å and 3 Bi at 2.43 Å, where O had 1 Sn at 1.97 Å and 3 Bi at 2.60 Å. At a charge of +3, with two unpaired electrons and 83% of the atoms' spin on one N and one O, it has 1 O at 1.25 Å, where O had 1 Sn at 1.97 Å (of which 1 Sn is now 2.32 Å away), and one O atom has moved 2.2 Å towards the defect's site.", "At a charge of +1 it or the atoms near it can rearrange, but the best such structure that was found didn't come out stable: it has 1 O at 1.45 Å and 1 Sn at 2.11 Å, where O had 1 Sn at 1.97 Å, and lies 0.3 Å off the site, and one O atom has moved 1.5 Å towards the defect's site.", "These energies put the crystal 16 meV per atom above its competing phases of other formulas, which is within the functional's error, so it is taken as level with them, which narrows the chemical potentials' range or fixes them.", "At a charge of 0 the defect can capture an electron from the conduction-band bottom, which frees 2.37 eV. The atoms then move, by 4.2 amu^½ Å in mass-weighted distance, and give 0.76 eV to phonons, so the emission peaks at 1.61 eV. Of that relaxation, 0.27 eV is the correction for the cell's size, mostly for the ions' polarisation beyond it. The motion and its forces are only those within the cell. By the forces that set off that motion, the phonons' mean energy is 44 meV. That makes the band 0.43 eV wide at half its height in the cold, and 0.52 eV at 300 K. The classical barrier to capture and the Huang–Rhys factor are too sensitive to the small forces that were left on the initial structure to be given. Any error in HSE06's gap passes into these energies. This capture is at the level (0/−1), 1.14 eV above the valence-band top and 2.37 eV below the conduction-band bottom. That isn't among the levels above, since the state at a charge of 0 didn't come out stable. In that state, with one unpaired electron and 59% of the atoms' spin on one N, it has 1 Sn at 2.06 Å and 2 Bi at 2.45 to 2.54 Å, where O had 1 Sn at 1.97 Å and 2 Bi at 2.60 Å. Stiff modes rule the phonons' mean energy, so a Huang–Rhys factor made from it would be a lower bound. In our tests in GaN, this method's emission peaks were 0.15 to 0.9 eV too low.", "N₂ and O₂ are taken as no richer than at 1000 K and 1 bar, and all else is at 0 K. With the Fermi level near enough to the valence-band top its energy is below zero, so it would form until it had pushed the Fermi level back.", "No charge more positive than +3 was calculated, though it may reach one, so a level may be missing, and the formation energy too high. Each charge's spin was chosen in PBEsol, at a k-point that splits degenerate levels, so a higher one may be the true one. Only the nearest neighbours are listed, so longer bonds may be left out. In such a compound of Bi, HSE06's gap may be too wide as well as too narrow, and the levels' depths err with it. The edges' error also passes into the formation energies of charged states, and of those with a shallow or localised carrier.", "With two or more holes, this defect may have a lower structure than the search found, since the atoms around it can then bond or move in more ways than were tried. So the values that this is likeliest to change aren't given, and the others are for the structures that were found.", "The remaining notes are on the crystal's structure and ground state.", "The ground state's band edges weren't searched for again with spin–orbit coupling, so its gap with that may be too wide.", "Without spin–orbit coupling, a wide gap in r²SCAN of an oxide of Bi is typically within about 10% of the measured edge of absorption."]}, "run_times": {"this_property": ["Our DFT code, r²SCAN single point (33 atoms, 5×5×5 k-mesh): 16 s on 16 vCPUs (AMD EPYC).", "Our DFT code, r²SCAN single point, 7 runs (66 atoms, 1 k-point): from 29 s (charged cell) to 2.3 min (spin-polarised) on 4 vCPUs (Intel Xeon), summing to 6.8 min.", "Our DFT code, HSE06 single point with band energies (33 atoms, 3×3×3 k-mesh, bands at 1 k-point): 96 s on 16 vCPUs (AMD EPYC).", "Our DFT code, r²SCAN single point with band energies, 2 runs (33 atoms, 32 k-points): 24 s (bands at 4 k-points) and 75 s (bands at 12 k-points) on 4 vCPUs.", "Our DFT code, r²SCAN DFPT Γ-point phonons, permittivity and Born charges with their ground state (33 atoms, 3×3×3 k-mesh, further k-points of its own for the field's response): 2.4 min on 16 vCPUs (AMD EPYC).", "pydefect, finite-size charge corrections, 27 runs: 2 to 5 s each on 4 vCPUs, summing to 77 s.", "Its runs, timed or not, include those on the perfect crystal, and any on an element, but not those behind its hull of competing phases."]}}